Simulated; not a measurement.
{"material": "amorphous ZrO₂", "defect": "P in place of Zr", "method": "These results are calculated by density functional theory, in the hybrid HSE06 unless a key names another functional. The film is modelled by 6 periodic cells, with no surface, which were chosen from 12 for a low energy and a wide gap. First the learned potential PET-MAD-S 1.6 quenched them from the melt at about 70 K/ps, with springs to keep hot anions from pairing. r²SCAN then aged each by keeping whichever of over 100 local disturbances lowered it, and r²SCAN+rVV10 relaxed it to zero stress. Plain r²SCAN then relaxed its atoms once more. Each site is a random Zr atom of a cell. The film only relaxes about the defect, and isn't melted or annealed with it, so an impurity that was there during growth may be bonded otherwise. Our plane-wave PAW DFT code relaxed each charge at fixed volume and spin, first in r²SCAN (500 eV) from distorted starts and from the neighbouring charges' structures, and then in HSE06 (450 eV) from the best of those, at Γ. Spin–orbit coupling and zero-point motion are left out. Charged cells have Kumagai and Oba's correction, and vertical levels that of Gake et al., both in our own code, with the film's dielectric constants from perturbation theory in r²SCAN, at Γ in one to three of its cells.", "known_error": "In our tests, mostly on vacancies, H and main-group guests in oxides and nitrides, a site's thermodynamic level in HSE06 moved by 0.05 eV in VASP at the same structures (root mean square), by 0.2 in a cell four times as large, and by 0.2 with 60% more starts, which moved a mean of six sites by 0.1. Most hardly moved, and a few by 1 eV or more. Those starts moved HSE06's vertical levels by 0.4 eV, and formation energies in both HSE06 and r²SCAN by 0.2, apart from two sites in Si₃N₄. Where we compared them, HSE06's gaps of such cells lay from about 1.5 eV under measured ones (SiO₂ and AlN) to about 1 over (Nb₂O₅), so whether a level near an edge is in a real film's gap isn't settled.", "check_against_measurements": "In HSE06, eleven vertical levels in amorphous oxides were 0.9 eV from measured absorption, photoemission and detrapping energies (root mean square), which misses our bar of 0.6, though an absorption also has the attraction that these leave out. The error in a change was 1.2 eV, against 2.1 for predicting none. HSE06's thermodynamic levels in two silicate glasses failed against redox potentials in melts: under 80% of pairs were in order, and changes were worse than predicting none. A melt compensates each charge and these cells don't, and the errors follow the defect's charge, by about 1 eV for each unit.", "definitions": "A level is the Fermi level at which two relaxed charges are equal in energy, whatever barrier lies between them. A vertical level keeps the atoms of its first charge, and has no attraction between electron and hole. Each method's edges are its own highest filled and lowest empty levels of the same cell with nothing added. They can be tail states, and they and the film's own traps can lie on the miscoordinated atoms that a fast quench leaves. U is the level at which a charge gains an electron less that at which it loses one. It is given only at sites where every carrier is on or beside the defect, and the spin on the P changes in both steps with no bond between anions made or broken, so its mean needn't be the difference of the mean levels. A carrier counts as spread if under about half of it lies in a sphere of 15 atoms' volume. So small a cell can't hold a shallow, hydrogen-like state. A state with no unpaired electron is spin-restricted. Each method has its own state of each charge, which is the lowest that it found, except that one with a spread carrier has to be 0.7 eV lower to count, and one with a carrier trapped elsewhere 0.5 eV. Charges that weren't tried can be lower, as the film itself can trap further carriers. A bond is any contact within 0.45 Å of the covalent radii's sum that no third atom bridges at over 80°. Formation energies have the Fermi level at the method's own valence edge, and exchange atoms with black P and ω-Zr. They leave out what the glass itself gained, where undoing the defect shows a gain. If the P held all the change, its formal valence would be the charge plus 4. An atom's spin or share is that in its Voronoi cell.", "charges_tried": ["+1", "0", "−1"], "site": "3 of 6", "place_angstrom": [3.44, 10.21, 9.93], "bonds_of_the_Zr_that_was_there_in_r2scan": "O at 2.06, O at 2.06, O at 2.07, O at 2.14, O at 2.15, O at 2.22, O at 2.31 Å", "the_host_cells_atoms_by_number_of_bonds_in_r2scan": {"O": {"2": 2, "3": 44, "4": 26}, "Zr": {"5": 1, "6": 14, "7": 17, "8": 4}}, "structure_before_relaxing_made_from_the_r2scan_host": {"lattice_angstrom": [[10.934, -0.122, 0.162], [-0.114, 11.28, 0.072], [0.161, 0.07, 10.862]], "positions_angstrom": {"O1": [3.13, 9.31, 3.2], "O2": [2.6, 5.38, 9.8], "O3": [5.47, 4.79, 5.38], "O4": [10.8, 6.61, 10.31], "O5": [4.55, 7.03, 3.26], "O6": [2.62, 10.76, 8.12], "O7": [4.6, 0.75, 9.43], "O8": [3.43, 4.46, 2.07], "O9": [6.38, 7.21, 7.99], "O10": [10.29, 1.44, 11.53], "O11": [7.09, 6.42, 3.68], "O12": [6.81, 1.28, 4.74], "O13": [9.45, -0.11, 6.65], "O14": [0.7, 9.49, 3.93], "O15": [7.52, 9.7, 7.96], "O16": [8.4, 7.69, 9.93], "O17": [2.09, 2.19, 8.44], "O18": [2.09, 0.56, 2.9], "O19": [9.95, 2.79, 7.47], "O20": [8.09, 10.7, 4.19], "O21": [4.83, 9.09, 8.9], "O22": [7.8, 10.85, 10.19], "O23": [1.36, 7.56, 6.01], "O24": [4.35, 2.72, 0.36], "O25": [3.5, 4.63, 7.32], "O26": [9.49, 7.07, 3.08], "O27": [10.01, 9.75, 10.71], "O28": [7.24, 2.45, 10.12], "O29": [2.85, 8.97, 0.73], "O30": [9.56, 6.37, 6.43], "O31": [8.59, 5.69, 1.14], "O32": [11.3, 3.45, 9.98], "O33": [6.01, 9.33, 2.89], "O34": [0.92, 5.54, 1.14], "O35": [10.4, 11.09, 2.65], "O36": [4.42, 11.37, 4.52], "O37": [10.81, 5.21, 4.39], "O38": [1.76, 3.09, 3.58], "O39": [4.76, 0.81, 1.92], "O40": [8.69, 3.93, 5.16], "O41": [4.44, 7.04, 6.27], "O42": [0.84, 10.7, 6.16], "O43": [-0.87, 3.77, 2.12], "O44": [10.79, 1.36, 4.8], "O45": [3.03, 5.32, 4.55], "O46": [4.48, 3.01, 3.83], "O47": [6.97, 3.86, 3.37], "O48": [7.43, 1.69, 7.17], "O49": [7.08, 4.29, 7.31], "O50": [3.61, 6.7, 0.73], "O51": [1.58, 7.08, 3.39], "O52": [0.49, 8.33, 1.2], "O53": [8.52, -2.15, 1.88], "O54": [2.6, 1.38, 5.91], "O55": [9.32, 8.7, 5.12], "O56": [7.27, 0.68, 1.59], "O57": [3.28, 9.25, 5.98], "O58": [-0.09, 0.63, 8.6], "O59": [2.0, -0.06, 10.96], "O60": [5.85, 5.12, 1.22], "O61": [8.75, 4.98, 9.45], "O62": [4.89, 2.57, 6.55], "O63": [2.16, 8.43, 9.18], "O64": [5.61, 5.13, 9.49], "O65": [1.75, 2.48, 11.95], "O66": [5.15, 10.12, 0.27], "O67": [11.18, 5.35, 8.0], "O68": [6.61, 9.12, 5.47], "O69": [5.36, 10.92, 7.0], "O70": [6.27, 7.72, 11.27], "O71": [10.48, 8.63, 8.12], "O72": [1.26, 3.57, 6.27], "Zr73": [6.75, 3.14, 5.47], "Zr74": [9.7, 6.71, 8.46], "Zr75": [10.09, 10.6, 4.74], "Zr76": [8.11, 3.04, 8.47], "Zr77": [9.52, 7.8, 0.93], "Zr78": [0.22, 1.96, 2.57], "Zr79": [1.01, 1.56, 10.16], "Zr80": [1.61, 5.07, 3.0], "Zr81": [6.15, 0.06, 3.25], "Zr82": [8.96, -0.27, 1.03], "Zr83": [0.53, 1.47, 6.7], "Zr84": [10.26, 4.59, 0.39], "Zr85": [1.49, 9.95, 1.99], "Zr86": [1.77, 4.26, 8.33], "Zr87": [3.31, 3.48, 5.48], "Zr88": [4.24, 4.82, 10.97], "Zr89": [5.41, 5.53, 7.36], "Zr90": [6.99, 5.89, -0.26], "Zr91": [7.69, 8.39, 3.82], "Zr92": [8.64, 5.02, 3.35], "Zr93": [4.13, 0.97, 7.46], "Zr94": [5.26, 5.06, 3.3], "Zr95": [5.36, 8.72, 6.94], "Zr96": [4.59, 8.38, 1.72], "Zr97": [3.38, 2.28, 2.22], "Zr98": [1.96, 7.23, 10.82], "Zr99": [10.34, 4.45, 6.24], "Zr100": [7.32, 11.15, 6.26], "Zr101": [2.62, 10.86, 4.73], "Zr102": [10.79, 7.36, 4.73], "Zr103": [9.37, 10.25, 8.75], "Zr104": [3.12, 7.51, 4.69], "Zr105": [1.57, 9.12, 7.35], "Zr106": [6.62, 9.15, 9.83], "Zr107": [5.93, 1.19, 10.98], "P108": [3.44, 10.21, 9.93]}}, "gap_in_hse06_ev": 5.15, "gap_in_r2scan_ev": 3.99, "levels": [{"charges": "+1/0", "above_valence_edge_in_hse06_ev": 4.37, "below_conduction_edge_in_hse06_ev": 0.78, "above_valence_edge_in_r2scan_ev": 3.55, "notes_on_hse06": ["Here a carrier lies mainly on the film's atoms beyond the defect's first neighbours at charge 0, in a trap that the film has anyway or that the defect made."]}, {"charges": "0/−1", "above_valence_edge_in_hse06_ev": 3.28, "below_conduction_edge_in_hse06_ev": 1.87, "above_valence_edge_in_r2scan_ev": 2.56, "notes_on_hse06": ["Here a carrier lies mainly on the film's atoms beyond the defect's first neighbours at charge 0, in a trap that the film has anyway or that the defect made."]}, {"charges": "+1/−1", "above_valence_edge_in_hse06_ev": 3.82, "below_conduction_edge_in_hse06_ev": 1.32, "above_valence_edge_in_r2scan_ev": 3.06}], "vertical_levels": [{"from_charge": "−1", "to_charge": "0", "above_valence_edge_in_hse06_ev": 1.27, "below_conduction_edge_in_hse06_ev": 3.87}], "states_in_hse06": [{"charge": "+1", "unpaired_electrons": 0, "lowest_of_the_charges_tried_at_fermi_levels": "below 3.82 eV", "formation_energy_in_r2scan_ev": 3.31, "correction_included_in_hse06_ev": -0.11, "bonds_of_the_added_P": "O at 1.53, O at 1.55, O at 1.55, O at 1.57 Å", "unpaired_electrons_tried_in_either_method": [0], "starts": {"HSE06": 1, "r²SCAN": 8}, "largest_force_ev_per_angstrom": 0.036, "relaxed_positions_of_atoms_that_moved_over_0.15_angstrom": {"O1": [3.11, 9.33, 2.81], "O2": [2.65, 5.24, 9.85], "O6": [2.64, 10.44, 8.5], "O7": [4.38, 0.36, 9.64], "O9": [6.19, 7.38, 8.05], "O21": [4.75, 9.25, 9.0], "O28": [7.12, 2.32, 9.98], "O29": [3.03, 9.4, 0.02], "O36": [4.38, 11.2, 4.45], "O50": [3.57, 6.87, 0.65], "O52": [0.67, 8.33, 1.07], "O59": [1.72, 0.1, 11.16], "O63": [2.12, 7.82, 8.79], "O66": [5.52, 10.09, 0.37], "O69": [5.24, 11.01, 7.07], "Zr85": [1.43, 10.06, 1.88], "Zr93": [3.99, 1.07, 7.49], "Zr96": [4.62, 8.5, 1.58], "Zr98": [1.97, 7.15, 10.63], "Zr105": [1.53, 8.93, 7.3], "P108": [3.68, 10.19, 9.62]}}, {"charge": "0", "unpaired_electrons": 1, "carriers": "some trapped elsewhere in the film", "formation_energy_in_r2scan_ev": 6.86, "bonds_of_the_added_P": "O at 1.53, O at 1.55, O at 1.55, O at 1.56 Å", "atoms_with_most_spin": [{"atom": "Zr93", "spin": 0.53, "from_the_added_atom_angstrom": 3.0, "bonds": "O at 1.98, O at 2.04, O at 2.16, O at 2.37, O at 2.40, O at 2.43 Å"}, {"atom": "Zr101", "spin": 0.15, "from_the_added_atom_angstrom": 5.0, "bonds": "O at 1.89, O at 2.12, O at 2.14, O at 2.16, O at 2.27, O at 2.37, O at 2.65 Å"}], "other_minima": [{"uncorrected_energy_over_this_in_hse06_ev": 0.51, "unpaired_electrons": 1, "carriers": "on or beside the defect"}, {"uncorrected_energy_over_this_in_hse06_ev": 0.64, "unpaired_electrons": 1, "carriers": "on or beside the defect"}], "unpaired_electrons_tried_in_either_method": [1], "starts": {"HSE06": 3, "r²SCAN": 18}, "largest_force_ev_per_angstrom": 0.014, "relaxed_positions_of_atoms_that_moved_over_0.15_angstrom": {"O1": [3.13, 9.3, 2.81], "O2": [2.64, 5.24, 9.84], "O6": [2.64, 10.41, 8.53], "O7": [4.37, 0.34, 9.65], "O9": [6.2, 7.35, 8.06], "O14": [0.8, 9.58, 4.0], "O21": [4.75, 9.22, 9.0], "O28": [7.13, 2.32, 10.0], "O29": [3.03, 9.37, 0.03], "O36": [4.41, 11.22, 4.47], "O42": [0.89, 10.73, 6.32], "O50": [3.57, 6.85, 0.65], "O52": [0.68, 8.35, 1.08], "O59": [1.71, 0.08, 11.18], "O63": [2.13, 7.81, 8.79], "O66": [5.52, 10.08, 0.37], "Zr93": [3.94, 0.96, 7.4], "Zr96": [4.62, 8.49, 1.58], "Zr98": [1.98, 7.16, 10.64], "Zr105": [1.56, 8.92, 7.3], "P108": [3.69, 10.16, 9.63]}}, {"charge": "−1", "unpaired_electrons": 0, "carriers": "on or beside the defect", "lowest_of_the_charges_tried_at_fermi_levels": "above 3.82 eV", "formation_energy_in_r2scan_ev": 9.42, "correction_included_in_hse06_ev": 0.22, "bonds_of_the_added_P": "O at 1.64, O at 1.65, O at 1.70 Å", "unpaired_electrons_tried_in_either_method": [0, 2], "starts": {"HSE06": 1, "r²SCAN": 29}, "largest_force_ev_per_angstrom": 0.018, "relaxed_positions_of_atoms_that_moved_over_0.15_angstrom": {"O6": [2.77, 10.65, 8.22], "O7": [4.66, 0.59, 9.33], "O9": [6.15, 7.33, 8.11], "O21": [4.76, 9.36, 8.93], "O35": [10.25, 11.17, 2.75], "O50": [3.72, 6.69, 0.59], "O59": [1.62, -0.04, 11.18], "O63": [2.12, 8.04, 8.96], "O66": [5.38, 10.1, 0.36], "P108": [3.68, 10.41, 9.57]}}]}